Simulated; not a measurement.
{"formula": "BaSrSeF2", "space_group": "P4mm", "property": "band gap", "method": {"name": "HSE06, without phonons or spin–orbit coupling, but for the values that name the coupling", "program": "dft", "known_error": "In our tests on 150 semiconductors to which it gave 1 to 4 eV, HSE06 missed the measured gap by 0.3 eV on average, and was up to about 1 eV too narrow in ionic ones."}, "notes": ["The change that spin–orbit coupling makes to the gap is from HSE06 made self-consistent with it.", "In our tests on 16 gaps under 4 eV, HSE06 with the coupling was 0.2 eV narrower than measured on average, and it can be 1 eV narrower in an ionic crystal."], "structure": {"cell": {"a": 4.482, "c": 6.491}, "sites": [["Ba", "1a", 0, 0, 0], ["Sr", "1b", 0.5, 0.5, 0.3863], ["Se", "1b", 0.5, 0.5, 0.8443], ["F", "2c", 0.5, 0, 0.2676]], "relaxed_in": "r²SCAN+rVV10", "starting_structure": "a calculated one from the Alexandria database"}, "values": {"band_gap_eV": 3.46, "gap_type": "direct", "valence_top_at": "Γ", "conduction_bottom_at": "Γ", "least_direct_gap_eV": 3.46, "band_gap_with_spin_orbit_eV": 3.31, "least_direct_gap_with_spin_orbit_eV": 3.31}, "ground_state": {"method": "r²SCAN+rVV10", "program": "dft", "energy_above_hull_meV_per_atom": 124, "band_gap_eV": 2.77, "magnetic_order": "none"}, "run_times": {"this_property": ["HSE06 single point with band energies (5 atoms, 64 k-points, bands at 1 k-point): 9 s on 16 vCPUs (AMD EPYC).", "r²SCAN+SOC single point with band energies (5 atoms, 75 k-points, with a search for the band edges over many further k-points): 6 s on 16 vCPUs (AMD EPYC).", "HSE06+SOC single point (5 atoms, 64 k-points): 46 s on 16 vCPUs (AMD EPYC).", "r²SCAN single point, 2 runs (5 atoms): 5 s (64 k-points) and 8 s (294 k-points) on 4 vCPUs (AMD EPYC).", "r²SCAN single point with band energies, 2 runs (5 atoms, 64 k-points): 8 s (bands at 3 k-points) and 12 s (bands at 66 k-points) on 4 vCPUs (AMD EPYC).", "Together these used 18 vCPU-minutes."]}}